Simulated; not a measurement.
{"formula": "BaAg6Sb2", "space_group": "P4/mmm", "property": "optical response and colour of a metal", "method": {"name": "r²SCAN", "program": "dft", "known_error": "In our tests on 21 metals, its reflectance near 633 nm missed the measured one by 4 percentage points in the median, but by 19 to 28 in copper, TiN and AuAl₂, and in an earlier test by 38 in VN."}, "notes": ["The spectrum is that of independent particles, without local fields or spin–orbit coupling. The free electrons' damping isn't calculated, but taken as 0.1 eV. The transitions between bands are smeared by 0.1 eV, and their lifetimes, which would smooth peaks and dips, are left out.", "r²SCAN puts the filled d bands of Ag too high, so any transitions from them begin too low, in a true metal by some tenths of an eV.", "The lowest plasmon is taken as the first energy at which ε₁ rises through zero with an ε₂ under 2, or under 5 if that zero is sharp. The strongest peak of energy loss can lie far higher. Over 8 eV ε₁ often grazes zero, so the plasmon can be many eV wide, and another zero could have counted. Its energy hasn't been tested against measurement."], "structure": {"cell": {"a": 4.692, "c": 9.617}, "sites": [["Ba", "1a", 0, 0, 0], ["Ag", "1b", 0, 0, 0.5], ["Ag", "1d", 0.5, 0.5, 0.5], ["Ag", "4i", 0, 0.5, 0.3319], ["Sb", "2h", 0.5, 0.5, 0.1725]], "relaxed_in": "r²SCAN", "starting_structure": "a calculated one, made by putting other elements into a structure from the Materials Project or the Crystallography Open Database and relaxing it with the learned potential PET-OMat"}, "values": {"unscreened_plasma_energy_of_free_electrons_eV": 4.29, "polarisation_of_plasmon_and_onset": "none, as they are those of the mean ε", "lowest_plasmon_eV": 9.38, "interband_onset_eV": null, "reflectance_percent": {"450 nm": 49, "550 nm": 47, "633 nm": 43, "650 nm": 43}, "permittivity_at_633_nm": {"ε1": -0.75, "ε2": 9.3}, "dip_in_reflectance": {"wavelength_nm": 630, "reflectance_percent": 43}, "interband_ε2": {"0.5 eV": 22, "0.75 eV": 33, "1 eV": 25, "1.25 eV": 18, "1.5 eV": 17, "2 eV": 8.8, "3 eV": 13, "5 eV": 4.9}, "plasmonic_quality_−ε1/ε2_at_633_nm": 0.08, "colour_CIELAB": {"L*": 74, "a*": -3, "b*": -2, "C*": 3}, "sunlight_absorbed_by_an_opaque_piece_percent": 47, "daylight_through_a_10_nm_film_percent": 34, "width_of_hyperbolic_range_eV": 0.12, "absorption_of_a_small_sphere_in_water_um2_per_um3": {"400 to 700 nm": 16, "700 to 1350 nm": 9.3}, "mean_interband_ε2_from_800_to_2500_nm": 24}, "ground_state": {"method": "r²SCAN", "program": "dft", "energy_above_hull_meV_per_atom": 39, "magnetic_order": "none"}, "notes_on_the_results": {"notes": ["A reflectance is a flat surface's at normal incidence, and the colour is that of its mirror reflection in daylight. They and ε are means over polarisations. The film is free-standing, and the sunlight is AM1.5G. The sphere is far smaller than the wavelength, and a value for a range is a mean over photon energy. The dip is the lowest clear local minimum from 390 to 750 nm, and its place is only rough.", "The crystal is so anisotropic that the film is calculated from the whole tensor of ε, and not from its mean. The film's value is the daylight that passes through flat grains which are much wider than the wavelength, averaged over all their orientations, for unpolarised light that falls face on. A single crystal 10 nm thick would pass 32 to 40%, depending on its orientation. A film whose grains are far smaller than its thickness would pass 35%, by Bruggeman's effective medium. We haven't tested either model of the grains against a measured film, and grains of a size between them can give a value outside both.", "The mean ε₁ first rises through zero at 2.00 eV, but with an ε₂ of 9.1 that is too damped to count as a plasmon. The lowest zero that is sharp, or has little loss, is the plasmon at 9.38 eV.", "Up to 8 eV, the mean ε₂ of the transitions between bands has local peaks of 35 at 0.7 eV and 13 at 2.8 eV. It is already over 1 at 0.3 eV, the lowest energy that is looked at, so no onset is given. A clear window, in which it stays under 1 just above the plasmon, is looked for only where the plasmon lies under 5 eV.", "At 633 nm, by axis, ε is 6.0 + 6.3i across c and −14 + 15i along c. Depending on the polarisation, it reflects 28% across c and 71% along c, a contrast of 43 points.", "Between 0.5 and 5 eV, a small sphere of it in water absorbs with its most prominent peak at 1.60 eV, where its cross-section for each volume is 12 μm² per μm³ and ε is 1.4 + 7.9i for the polarisation that absorbs most. By 5 eV that cross-section has risen further, to 97. The sphere's plasmon needs ε₁ near −3.5 and a small ε₂.", "From 2.10 eV to 2.22 eV the crystal is hyperbolic: ε₁ is negative for one polarisation and positive for another, and in both larger in size than ε₂. The loss matters least at 2.16 eV, where ε is 9.4 + 8.5i across c and −11 + 11i along c. Its lower end is set by the negative ε₁, and just beyond it ε is −13 + 13i along c. Its upper end is set by the negative ε₁, and just beyond it ε is −10 + 10i along c."]}, "run_times": {"this_property": ["r²SCAN single point with independent-particle optics (9 atoms, 294 k-points, 147-point k-mesh for the optics, 145 bands, k·p interpolation between the k-points): 98 s on 4 vCPUs (AMD EPYC)."]}}